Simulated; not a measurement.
{"formula": "AgSn2(PO4)3", "space_group": "R-3c", "property": "vacancy", "of": {"defect": "Ag vacancy", "charge": 0}, "method": {"name": "r²SCAN supercell, relaxed in a fixed cell", "program": "dft", "known_error": "In 25 pure metals the vacancy's energy was 0.3 eV from the measured one on average and up to 1.1 eV off, and five vacancies other than O's in compounds with a gap were 0.2 to 1.1 eV too low; no alloy or metallic compound was checked, and of magnetic compounds only two oxides, whose O vacancies were 0.3 and 0.9 eV too high."}, "notes": ["It is in a supercell of 108 atoms that repeats every 9.0 Å.", "In the compound the chemical potential of Ag is at most its element's, and wherever it is lower, the vacancy costs less by as much.", "Only the neutral defect was calculated, though in a crystal with a gap a charged one may cost less.", "The values leave out spin–orbit coupling.", "The remaining notes are on the crystal's structure and ground state.", "r²SCAN puts Cu's and Ag's filled d levels too high, so such a compound's gap is typically 0.8 to 1.5 eV too narrow, and can close."], "caution": "Some of these results are doubtful; see the notes after them.", "structure": {"cell": {"a": 8.658, "c": 22.618}, "sites": [["Ag", "6b", 0, 0, 0], ["Sn", "12c", 0, 0, 0.147], ["P", "18e", 0.2915, 0, 0.25], ["O", "36f", 0.0232, 0.1899, 0.9114], ["O", "36f", 0.0275, 0.2089, 0.1942]], "relaxed_in": "r²SCAN", "starting_structure": "a calculated one from the Materials Cloud three-dimensional crystals database, as copied in the data set Massive Atomic Diversity"}, "values": {"formation_energy_with_its_atom_put_in_its_element_eV": 1.09, "the_same_with_no_atom_moved_eV": 1.69, "element_as": "fcc Ag (space group Fm-3m)", "change_of_net_moment_muB": 1.0}, "ground_state": {"method": "r²SCAN", "program": "dft", "energy_above_hull_meV_per_atom": 0, "magnetic_order": "none"}, "notes_on_the_results": {"notes": ["Relaxing moves the nearest atoms: 6 O by 0.09 to 0.26 Å outwards.", "The crystal's gap in r²SCAN is 3.06 eV, and the vacancy leaves 1.0 holes in the valence band or near it. Electrons or holes crowd the band of so small a cell, and an estimate of that, 0.35 eV, has been taken off the energy. Even so, the vacancy's energy can lie 0.5 eV from a lone one's.", "Many real oxides, nitrides and halides trap a hole on one or two anions beside a cation's vacancy, and a functional without exact exchange tends to spread it. So such a vacancy's empty levels may lie much deeper in the gap, and nothing here shows that it is a shallow acceptor.", "The vacancy is set against the supercell relaxed without it, which lies 0.14 eV under the undistorted crystal. A learned potential (PET-OMat) finds the crystal itself ready to distort, as DFT does, so DFT started from the undistorted crystal. Other minima weren't looked for, and one may be lower."]}, "run_times": {"this_property": ["The learned potential PET-OMat, relaxations of a supercell with a vacancy (107 atoms, 1 defect position): 2.9 min on 16 vCPUs (AMD EPYC).", "r²SCAN relaxation in a fixed cell, 3 runs (6 k-points): from 19 s (108 atoms, 6 steps) to 51 s (107 atoms, 8 steps) on 16 vCPUs, summing to 1.7 min.", "r²SCAN single point, 5 runs: from 34 s to 70 s (both of those: 107 atoms, 6 k-points, spin-polarised) on 16 vCPUs, summing to 4.5 min.", "r²SCAN single point, 2 runs (36 atoms): 21 s (18 k-points) and 35 s (36 k-points) on 4 vCPUs (Intel Xeon).", "Together these used 2.5 vCPU-hours.", "Its runs, timed or not, include those on the perfect crystal, but not any shared ones behind its element's energy."]}}